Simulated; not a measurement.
{"film": "amorphous InGaZnO₄", "defect": "one or two trapped holes", "series": "Trapped holes in amorphous InGaZnO₄, from site to site", "method": "Plane-wave PAW DFT in our DFT code, at the one k-point (¼, ¼, ¼) and at the film's own fixed lattice. r²SCAN found the structures, with the middle of a smooth cutoff at 330 eV in the searches and then at 540 eV. HSE06, DD-PBE0 and HISS are single points at those structures, at 510 eV. DD-PBE0 has 1/ε∞ = 0.276 of exact exchange, by the film's calculated ε∞, and HISS is a double range-separated hybrid. An even number of electrons was relaxed without spin, and then tested for a lower magnetic state in r²SCAN, but not in the hybrids. \"HSE06, relaxed\" is no single point, but has each structure converged again in HSE06. At each charge DFT relaxed starting structures about the site. Where a first round of those gave a form of the wanted sort, with an even number of electrons, a learned potential proposed more. The lowest form of that sort was taken, which needn't be the lowest in the cell. Where hops were searched, it then settled, step by step, into any lower minimum that it reaches with its charge kept, either over less than 0.2 eV or, if that minimum is no hop away, by a way no higher than its lowest hop. The film wasn't annealed about it. No atom comes or goes, and charge 0 is the perfect film. At +2 two O are bonded, as a peroxide. The first starts lay within about 3.5 Å of the chosen O, and were followed wherever they relaxed to. At +1 one hole is trapped, within 4.2 Å of the chosen O, and may lie on other atoms. A single hole counts as trapped if two atoms have at least 0.45 of its spin in r²SCAN, by Hirshfeld's moments. r²SCAN tends to spread a hole, and to distort the film too little about it. It may find none where a hybrid would, and the hybrids' single points may bind one too weakly. That, or a missed form, would make the correlation energy U too low. So a hole was also relaxed in HSE06 directly, with the metals pushed back from one O near the defect, and the spin set there. It began from r²SCAN's lowest minimum, or from the form with no hole, and r²SCAN's starts may include its result. In \"HSE06, relaxed\", levels and comparisons between sites take the lower of the two forms, unless that hole went over 4.2 Å away. Where it's over 0.1 eV the lower, those comparisons leave out the other methods' values that involve this charge, as a film's means always do. They leave out those values in every method where HSE06's hole didn't stay at the defect, and r²SCAN's lies over 0.2 eV above one that spread or went elsewhere. A formation energy has the Fermi level at the same method's conduction edge and has Kumagai and Oba's correction for a charge's images. A level (q/q′) is the Fermi level at which those charges' lowest forms tie. Unless they say otherwise, levels are counted from the same method's conduction edge in the perfect cell, with its atoms at rest, so a positive one is in the band. The valence edge is that cell's highest filled level, and a level under it means that the holes would rather be in the band. Two charges' forms may lie at different places, and what is calculated from both then includes the energy of that move. The edges are from a 2×2×2 mesh through Γ. Electrons that spread over more than a quarter of the atoms are the band's, and give no value. Atoms' charges and spins, lengths and harmonic wavenumbers are r²SCAN's, the last with all but the defect's own atoms held. A free energy adds the ideal gases, those atoms' modes and an O₂'s spin states, less the chosen O's three modes for each O of the film that those atoms include or replace, and no other change in the film's vibrations or edges. To see whether the glass itself had relaxed, each of r²SCAN's forms was undone and relaxed, which can miss a gain. A form one hop away wasn't, and may include one. It's the end of a hop that was recorded, and others may end lower. In, Ga and Zn count as bonded to O, F or N within 2.65, 2.35 and 2.5 Å, and to Cl within 0.35 more. Two anions are bonded within 2.1 Å, or 2.3 with Cl. A metal's count of O leaves out an added O₂. Its bond to O is broken or made if it passes that length by 0.15 Å on both sides. Coordinates are in Å from the middle of the defect's anions, or from the O that has most of a lone hole, as are a form's distances to the chosen site and to other forms. The film's change leaves out any atom that is added or taken out, with its bonds.", "film's_making": "The film is modelled by 8 cubic, periodic and stoichiometric cells of 168 atoms, with no surface and no hydrogen of their own. A learned potential cooled each from a melt, at 10 K/ps from 1,900 to 700 K, at no pressure. r²SCAN relaxed the cells to zero pressure, though a cube keeps a shear stress of about 1 GPa, and aged them: it put a vacancy (neutral, and +2) or a proton at each O, or a hydride beside each metal atom, relaxed, undid that and relaxed again, and kept any form that was over 0.04 eV lower with no O–O or metal–metal bond. A wider search can still find lower ones. A sputtered or ALD film isn't made so, and its structure may differ.", "known_errors": "At 30 sites of ten such defects in three compositions, r²SCAN's search was repeated with up to twice the starts and other random shakes. Of their 55 forms, 51 kept their energy within 0.05 eV. The other four differed by 0.3 to 0.5 eV (20 to 35% of r²SCAN's mean gap), two each way, so a search can miss a lower form. In cells four times as large, relaxed again in r²SCAN at the lower cutoff and with no new search, 55 formation energies moved by 0.13 eV, and 39 levels by 0.12 (root mean squares; both about 9% of that gap). Those of charged added O, of two holes and of two trapped electrons moved by up to 0.5. One lone hole spread further there. At the same structures, 16 r²SCAN levels differed in VASP by 0.04 eV, and 47 formation energies by 0.08 (root mean squares; 3 and 6% of that gap). From each method's conduction edge, 27 two-electron levels of added O, and of N, F or Cl in an O's place, lay on average 0.60 eV higher in r²SCAN than in the RPA with G₀W₀'s edge, and 0.42 higher in HSE06 (20 and 14% of G₀W₀'s gap). DD-PBE0's and HISS's differed from the RPA's by 2 and 4% of it (root mean squares).", "lab_check": "No energy or level of this defect in an amorphous film was compared with a measurement, so those and their trends with composition are unchecked. We found no sound measured energy of a peroxide of In, Ga or Zn. In crystals, the enthalpies of making Li₂O₂, SrO₂ and BaO₂ from their metals' oxides and O₂ were compared with measured ones, at 298 K and with r²SCAN's harmonic modes. HSE06's were too high by 0.29 eV for each added O (a root mean square; 49% of their size), which misses our bar of 0.2 eV, DD-PBE0's by 49%, HISS's by 41% and r²SCAN's by 27%. HSE06's changes between metals were off by 17% of the measured changes, within our bar of 50%. In crystalline β-Ga₂O₃ a spin resonance is put down to a hole that traps itself on one O, though that is disputed. r²SCAN's search found none there, which is a miss. HSE06's direct relaxation was added after that, and so doesn't count, but traps one, with its level 0.14 eV (3% of the gap) over the valence edge. HSE06's gap of amorphous InGaZnO₄ is 21% under measured ones, and DD-PBE0's and HISS's are 8 to 9% over.", "cell": {"atoms": "In24 Ga24 Zn24 O96", "side_Å": 12.75, "film's_density_g/cm³": 5.84}, "site": "cell 6, site 123, an O that was chosen for having the largest share of its cell's highest filled level in r²SCAN", "that_O_in_the_perfect_film": {"its_metals_(and_how_many_O_each_has)": "Zn at 1.91 Å (5 O), In at 2.04 Å (5 O), In at 2.10 Å (6 O)", "Bader_charge_e": -1.27, "electron's_potential_energy_over_the_mean_at_O_eV": 1.05, "atoms_within_3.5_Å_of_it_xyz": "O 0.00 0.00 0.00; Zn -0.51 -1.83 -0.21; In 0.10 0.47 1.98; In 0.14 1.52 -1.45; O -0.33 -1.82 2.12; O 2.10 1.78 -0.70; O -1.90 1.95 -0.94; O -2.49 -1.22 -0.80; O 0.80 -2.36 -1.54; O -1.79 1.60 1.95; Ga -3.03 0.55 -0.86; O 1.35 2.12 2.08; O 0.04 3.40 0.08; O 0.71 0.77 -3.33; Ga -1.65 3.00 0.72"}, "cell's_gap_eV": {"r²SCAN": 1.39, "HSE06": 2.47, "DD-PBE0": 3.43, "HISS": 3.43, "HSE06, relaxed": 2.52}, "calculated_static_permittivity_in_the_correction": 13.1, "charges": [{"charge": "+2", "starting_structures": "49, of which 4 shared their charge with a band, or had no bond to hold it", "it_is": "a peroxide ion", "bonds": ["O–O at 1.504 Å"], "its_anions": [{"atom": "O", "its_metals_(and_how_many_O_each_has)": "Ga at 2.02 Å (5 O), In at 2.15 Å (6 O), In at 2.36 Å (6 O)", "Bader_charge_e": -0.76}, {"atom": "O", "its_metals_(and_how_many_O_each_has)": "In at 2.22 Å (6 O), In at 2.25 Å (5 O)", "Bader_charge_e": -0.66}], "from_the_chosen_site_Å": 1.86, "film's_change": {"furthest_move": "O by 1.15 Å", "move_over_0.5_Å": "1 O", "bonds_broken": "1 In–O and 1 Zn–O"}, "atoms_within_3.5_Å_xyz": "O 0.50 0.54 -0.16; O -0.50 -0.54 0.16; In -1.49 0.68 -1.41; Ga 0.35 2.19 1.00; In 2.52 0.05 -0.72; In -1.23 -0.56 2.29; O -1.52 2.31 0.24; O -0.36 1.29 2.44; O 1.88 -2.06 -1.38; O -0.73 -0.16 -3.12", "its_own_atoms'_wavenumbers_cm⁻¹": [839, 515, 368, 303, 266, 238], "formation_energy_eV": {"r²SCAN": 2.73, "HSE06": 3.1, "DD-PBE0": 3.94, "HISS": 4.08, "HSE06, relaxed": 3.13}, "of_which_the_images'_correction_in_r²SCAN_eV": 0.44}, {"charge": "+1", "starting_structures": "11", "atoms_with_at_least_0.1_of_the_hole's_spin": [{"atom": "O", "its_metals_(and_how_many_O_each_has)": "Zn at 2.05 Å (5 O), In at 2.11 Å (5 O), In at 2.18 Å (6 O)", "Bader_charge_e": -0.96, "spin": 0.52}, {"atom": "O", "its_metals_(and_how_many_O_each_has)": "Ga at 1.91 Å (5 O), In at 2.06 Å (6 O), In at 2.16 Å (6 O)", "Bader_charge_e": -1.13, "spin": 0.29, "from_the_first_Å": 2.44}], "from_the_chosen_site_Å": 0.28, "film's_change": {"furthest_move": "O by 0.28 Å"}, "atoms_within_3.5_Å_xyz": "O 0.00 0.00 0.00; Zn -0.72 -1.92 -0.08; In -0.12 0.40 2.07; In -0.17 1.56 -1.51; O 1.77 1.59 -0.56; O -0.54 -1.81 2.05; O 0.53 -2.41 -1.46; O -2.16 1.83 -0.88; O -2.63 -1.27 -0.65; O -2.03 1.44 1.95; O 1.01 2.11 2.17; O -0.25 3.31 0.10; Ga -3.32 0.45 -0.77; O 0.45 0.74 -3.32", "formation_energy_eV": {"r²SCAN": 1.37, "HSE06": 1.83, "DD-PBE0": 2.27, "HISS": 2.39, "HSE06, relaxed": 1.78}, "of_which_the_images'_correction_in_r²SCAN_eV": 0.11, "the_hole_as_it_relaxed_in_HSE06_directly,_with_that_method's_lengths_and_spins": {"atoms_with_at_least_0.1_of_the_hole's_spin": [{"atom": "O", "its_metals_(and_how_many_O_each_has)": "Zn at 2.08 Å (5 O), In at 2.18 Å (5 O), In at 2.21 Å (6 O)", "spin": 0.84}], "from_the_chosen_site_Å": 0.12, "from_the_other_charges'_forms_Å": {"+2": 1.8}, "film's_change": {"furthest_move": "In by 0.22 Å"}, "formation_energy_eV": {"HSE06, relaxed": 1.78}}}], "between_the_charges'_forms_in_r²SCAN_Å": {"+2 and +1": 1.6}, "levels_from_the_conduction_edge_eV": {"(+2/0)": {"r²SCAN": -1.37, "HSE06": -1.55, "DD-PBE0": -1.97, "HISS": -2.04, "HSE06, relaxed": -1.57}, "(+2/+1)": {"r²SCAN": -1.36, "HSE06": -1.27, "DD-PBE0": -1.67, "HISS": -1.69, "HSE06, relaxed": -1.36}, "(+1/0)": {"r²SCAN": -1.37, "HSE06": -1.83, "DD-PBE0": -2.27, "HISS": -2.39, "HSE06, relaxed": -1.78}}, "those_levels_over_the_valence_edge_eV": {"(+2/0)": {"r²SCAN": 0.02, "HSE06": 0.92, "DD-PBE0": 1.46, "HISS": 1.39, "HSE06, relaxed": 0.96}, "(+2/+1)": {"r²SCAN": 0.03, "HSE06": 1.2, "DD-PBE0": 1.76, "HISS": 1.74, "HSE06, relaxed": 1.17}, "(+1/0)": {"r²SCAN": 0.02, "HSE06": 0.64, "DD-PBE0": 1.16, "HISS": 1.04, "HSE06, relaxed": 0.75}}, "correlation_energy_U,_the_second_electron's_level_less_the_first's_eV": {"r²SCAN": -0.01, "HSE06": -0.56, "DD-PBE0": -0.6, "HISS": -0.7, "HSE06, relaxed": -0.42}, "note_on_the_runs": "A run of rough relaxations has up to four, with the time of all and the steps of the longest.", "run_times": ["rough r²SCAN relaxations of a search, in our DFT code, 27 runs (168 atoms): 53 to 1,198 s each on 4 vCPUs (AMD EPYC, Intel Xeon).", "relaxations with a learned potential, and not DFT (168 atoms): 7 s on one shared H100.", "r²SCAN relaxation and single point, in our DFT code, 2 runs (168 atoms): 296 to 1,111 s each on 8 vCPUs (Intel Xeon).", "single points in HSE06, DD-PBE0, HISS, with the search for lower states, in our DFT code, 2 runs (168 atoms): 42 to 160 s each on one H100.", "HSE06 relaxation and single point, in our DFT code, 3 runs (168 atoms): 35 to 70 s each on one H100.", "r²SCAN force constants by finite differences, in our DFT code, 2 runs (168 atoms): 267 to 727 s each on 8 vCPUs (Intel Xeon).", "r²SCAN relaxation and single point, in our DFT code (168 atoms): 17 s on one H100.", "single points in HSE06, DD-PBE0, HISS, with the search for lower states, in our DFT code (168 atoms): 39 s on one H200.", "HSE06 relaxation and single point, in our DFT code (168 atoms): 20 s on one H200.", "single points in r²SCAN, HSE06, DD-PBE0, HISS, with the search for lower states, in our DFT code (168 atoms): 146 s on one H100.", "single points in HSE06, with the search for lower states, in our DFT code (168 atoms): 40 s on one H100."]}